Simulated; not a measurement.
{"formula": "Si2C3H6Cl4", "space_group": "P-1", "property": "electric field gradients and quadrupole couplings", "method": {"name": "r²SCAN+rVV10", "program": "dft", "known_error": "In our tests on 74 crystals, 83 quadrupole couplings of various elements lay typically 10% from the measured ones, and within 25% four times in five, though small ones can be far off."}, "notes": ["The gradients are for atoms at rest. Vzz is the tensor's principal value of largest size. A coupling is the size of eQVzz/h, for the isotope's tabulated quadrupole moment Q (Stone, IAEA, INDC(NDS)-0833, 2021). A site's number counts its element's sites in the structure's order.", "Our tests had no ²H. Where water or a CH₃, NH₃ or NH₄ group turns, a measured coupling is an average, and can be far smaller.", "The remaining notes are on the crystal's structure and ground state.", "In a crystal of molecules, the gap in r²SCAN+rVV10 was typically 35 to 45% narrower than by G₀W₀ in our tests."], "values": {"sites": {"Si1": {"Vzz_1e21_V_per_m2": -6.64, "asymmetry": 0.67}, "Si2": {"Vzz_1e21_V_per_m2": -7.66, "asymmetry": 0.58}, "C1": {"Vzz_1e21_V_per_m2": -0.34, "asymmetry": 0.54}, "C2": {"Vzz_1e21_V_per_m2": 1.35, "asymmetry": 0.58}, "C3": {"Vzz_1e21_V_per_m2": 1.64, "asymmetry": 0.37}, "H1": {"Vzz_1e21_V_per_m2": 2.83, "asymmetry": 0.01, "isotope": "2H", "quadrupole_coupling_size_MHz": 0.195, "highest_NQR_line_MHz": 0.147}, "H2": {"Vzz_1e21_V_per_m2": 2.61, "asymmetry": 0.05, "isotope": "2H", "quadrupole_coupling_size_MHz": 0.181, "highest_NQR_line_MHz": 0.138}, "H3": {"Vzz_1e21_V_per_m2": 2.84, "asymmetry": 0.02, "isotope": "2H", "quadrupole_coupling_size_MHz": 0.196, "highest_NQR_line_MHz": 0.148}, "H4": {"Vzz_1e21_V_per_m2": 2.84, "asymmetry": 0.01, "isotope": "2H", "quadrupole_coupling_size_MHz": 0.197, "highest_NQR_line_MHz": 0.148}, "H5": {"Vzz_1e21_V_per_m2": 2.7, "asymmetry": 0.05, "isotope": "2H", "quadrupole_coupling_size_MHz": 0.187, "highest_NQR_line_MHz": 0.142}, "H6": {"Vzz_1e21_V_per_m2": 2.71, "asymmetry": 0.05, "isotope": "2H", "quadrupole_coupling_size_MHz": 0.188, "highest_NQR_line_MHz": 0.143}, "Cl1": {"Vzz_1e21_V_per_m2": 18.5, "asymmetry": 0.1, "Vzz_axis": "towards a neighbouring Si", "isotope": "35Cl", "quadrupole_coupling_size_MHz": 36.6, "highest_NQR_line_MHz": 18.3}, "Cl2": {"Vzz_1e21_V_per_m2": 18.5, "asymmetry": 0.07, "Vzz_axis": "towards a neighbouring Si", "isotope": "35Cl", "quadrupole_coupling_size_MHz": 36.5, "highest_NQR_line_MHz": 18.3}, "Cl3": {"Vzz_1e21_V_per_m2": 18.2, "asymmetry": 0.05, "Vzz_axis": "towards a neighbouring Si", "isotope": "35Cl", "quadrupole_coupling_size_MHz": 36.0, "highest_NQR_line_MHz": 18.0}, "Cl4": {"Vzz_1e21_V_per_m2": 18.8, "asymmetry": 0.05, "Vzz_axis": "towards a neighbouring Si", "isotope": "35Cl", "quadrupole_coupling_size_MHz": 37.1, "highest_NQR_line_MHz": 18.6}}}, "structure": {"cell": {"a": 6.633, "b": 8.795, "c": 9.048, "alpha": 82.83, "beta": 67.77, "gamma": 70.48}, "sites": [["Si", "2i", 0.0865, 0.4718, 0.1546], ["Si", "2i", 0.1819, 0.154, 0.7578], ["C", "2i", -0.0104, 0.1115, 0.6773], ["C", "2i", 0.0504, 0.321, 0.9073], ["C", "2i", 0.2212, 0.3282, 0.984], ["H", "2i", 0.062, 0.7915, 0.4014], ["H", "2i", 0.0944, 0.7112, 0.0003], ["H", "2i", 0.1643, 0.9012, 0.2262], ["H", "2i", 0.0781, -0.0009, 0.6093], ["H", "2i", 0.2943, 0.2091, 0.0288], ["H", "2i", 0.3655, 0.3616, 0.8947], ["Cl", "2i", 0.1558, 0.6147, 0.6724], ["Cl", "2i", 0.3279, 0.4713, 0.2442], ["Cl", "2i", 0.3219, 0.9474, 0.8695], ["Cl", "2i", 0.4551, 0.2, 0.576]], "relaxed_in": "r²SCAN+rVV10", "starting_structure": "a measured one from the Crystallography Open Database"}, "ground_state": {"method": "r²SCAN+rVV10", "program": "dft", "energy_above_hull_meV_per_atom": 28, "magnetic_order": "none"}, "notes_on_the_results": {"notes": ["By Löwdin's projections, Cl1's p orbital along the axis of Vzz holds 1.57 electrons, and the two across it 1.91 each on average; Cl2's p orbital along the axis of Vzz holds 1.56 electrons, and the two across it 1.91 each on average; Cl4's p orbital along the axis of Vzz holds 1.57 electrons, and the two across it 1.91 each on average. These counts move charge from anions to cations, so they compare only between sites with like neighbours, and to about 0.03 electron. In our tests such counts followed large changes of a gradient, but not always those of about 10%."]}, "run_times": {"this_property": ["r²SCAN+rVV10 single point with electric field gradients (30 atoms, 96 k-points): 11 s on 16 vCPUs (AMD EPYC).", "r²SCAN+rVV10 single point (30 atoms, 96 k-points): 18 s on 16 vCPUs (AMD EPYC).", "Together these used 7.7 vCPU-minutes."]}}